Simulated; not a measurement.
{"formula": "CuBSeS", "space_group": "Cc", "property": "surface energy and band edges", "of": {"face": "(0 1 0)", "termination": "Se, with Cu at 0.08 Å beneath it as cut"}, "method": {"name": "r²SCAN on a slab, with HSE06 for the band edges that are marked so", "program": "dft", "known_error": "In our tests on ten faces, ionisation energies were on average 0.4 eV off in HSE06 and 0.8 in r²SCAN, and up to 1.1 and 1.7 too low (MgO), and seven faces' affinities 0.3 and 0.4 eV off on average, and up to 0.9 and 1.2; the surface energy is untested."}, "notes": ["The band edges are the crystal's own, and leave out the face's states in the gap.", "The cut breaks 5.9 B–Se (2.08 Å) and 5.9 Cu–S (2.26 Å) bonds per nm², for the two new faces together.", "The slab is bare and stoichiometric. A learned potential (PET-OMat) chose its cut and starting positions, from which r²SCAN relaxed it, with its middle held. A reconstruction may have been missed.", "The remaining notes are on the crystal's structure and ground state.", "r²SCAN puts Cu's and Ag's filled d levels too high, so such a compound's gap is typically 0.6 to 1.1 eV too narrow, and can close."], "structure": {"cell": {"a": 7.272, "b": 7.272, "c": 5.846, "beta": 127.08}, "sites": [["Cu", "4a", 0, 0.137, 0], ["B", "4a", 0.0228, 0.385, 0.5011], ["Se", "4a", 0.165, 0.1479, 0.7502], ["S", "4a", 0.1161, 0.4019, 0.2516]], "relaxed_in": "r²SCAN", "starting_structure": "a calculated one from the Open Quantum Materials Database", "slab": {"atoms": 40, "thickness_A": 18.2, "surface_cell": {"a": 5.85, "b": 5.98, "gamma": 104.1}}}, "values": {"surface_energy_J_per_m2": 0.35, "ionisation_energy_eV": 5.02, "electron_affinity_eV": 3.37, "ionisation_energy_hse06_eV": 5.54, "electron_affinity_hse06_eV": 3.17, "gap_at_face_eV": 1.15, "empty_surface_states_below_conduction_bottom_eV": 0.5, "tensile_surface_stress_averaged_over_directions_N_per_m": 1.5, "outer_atoms_move_out_from_slab_middle_A": {"Se": 0.38}}, "ground_state": {"method": "r²SCAN", "program": "dft", "energy_above_hull_meV_per_atom": 35, "magnetic_order": "none"}, "notes_on_the_results": {"notes": ["Another cut of this face gives 0.27 J/m²."]}, "run_times": {"this_property": ["The learned potential PET-OMat, first guess at the structure, which DFT may not use (8 atoms): 12 s on 4 vCPUs (Intel Xeon).", "The learned potential PET-OMat, screening and relaxations of candidate slabs, 3 runs (at most 128 atoms): from 74 s (1 face) to 3.5 min (13 faces) on 16 vCPUs, summing to 7.4 min.", "r²SCAN relaxation in a fixed cell, 2 runs (24 atoms, 9 k-points, cell with vacuum, 5 steps): 28 to 31 s each on 4 vCPUs (AMD EPYC).", "r²SCAN single point, 5 runs: from 9 s (8 atoms, 112 k-points) to 41 s (24 atoms, 16 k-points, cell with vacuum) on 4 vCPUs (AMD EPYC), summing to 1.8 min.", "r²SCAN relaxation in a fixed cell, 6 runs (cell with vacuum): from 17 s (24 atoms, 9 k-points, 5 steps) to 90 s (72 atoms, 10 k-points, 5 steps) on 16 vCPUs (AMD EPYC), summing to 3.6 min.", "r²SCAN single point, 11 runs: from 12 s (24 atoms, 16 k-points, cell with vacuum) to 2.6 min (72 atoms, 44 k-points, cell with vacuum) on 16 vCPUs (AMD EPYC), summing to 7.8 min.", "r²SCAN single point, 4 runs: from 15 s (8 atoms, 112 k-points) to 23 s (24 atoms, 9 k-points, cell with vacuum) on 4 vCPUs (AMD EPYC), summing to 80 s.", "r²SCAN single point with band energies, 4 runs (cell with vacuum): from 48 s (40 atoms, 16 k-points, bands at 38 k-points) to 2.5 min (72 atoms, 18 k-points, bands at 22 k-points) on 16 vCPUs (AMD EPYC), summing to 5.3 min.", "r²SCAN single point with band energies, 2 runs (8 atoms, bands at 1 k-point): 8 s (75 k-points) and 9 s (60 k-points) on 4 vCPUs (AMD EPYC).", "HSE06 single point with band energies (8 atoms, 75 k-points, bands at 2 k-points): 16 s on 16 vCPUs (AMD EPYC).", "HSE06 single point, 4 runs (cell with vacuum): from 38 s (24 atoms, 9 k-points) to 3.7 min (48 atoms, 8 k-points) on 16 vCPUs (AMD EPYC), summing to 5.9 min.", "Together these used 8.4 vCPU-hours.", "These runs were for 4 cuts of its faces together."]}}